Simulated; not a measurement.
{"formula": "Cr0.75Ru0.25O2", "space_group": "P4_2/mnm", "property": "random alloy", "of": {"alloy": "Cr1-xRuxO2", "x": 0.25}, "method": {"name": "r²SCAN+U (U = 1 eV on Cr) on a special quasirandom cell of 60 atoms, at 0 K and without the entropy of mixing", "program": "Our DFT code, and icet 4.0 for the arrangement", "known_error": "We have no test on such alloys, and in our tests on eight alloys of two metals, the mixing energy missed the measured or fitted one by 17 meV per atom on average, and by 48 in Cu–Au."}, "notes": ["r²SCAN+U can choose the wrong magnetic order for an end member, or give one to a crystal that really has none.", "Spin–orbit coupling is left out, though it is strong on Ru, and can change or remove the moments, and with them the order and any gap.", "The distances are means over each shared site's 6 nearest atoms.", "The formation energy is relative to Cr's fitted energy, hcp Ru and O₂'s fitted energy."], "caution": "Some of these results are doubtful; see the notes after them.", "structure": {"cell": {"a": 4.467, "c": 2.96}, "sites": [[{"Cr": 0.75, "Ru": 0.25}, "2a", 0, 0, 0], ["O", "4f", 0.3032, 0.3032, 0]], "relaxed_in": "r²SCAN+U", "starting_structure": "one between the relaxed CrO2 and RuO2, both begun in the structure of CrO2, which is a measured one from the Crystallography Open Database"}, "values": {"mixing_energy_meV_per_atom": -0.8, "interaction_parameter_eV_per_shared_site": -0.012, "formation_energy_eV_per_atom": -1.882, "net_spin_moment_μB_per_atom": 0.57, "mean_sizes_of_spin_moments_in_atomic_spheres_μB": {"Cr": 2.03, "Ru": 1.05, "O": 0.11}, "density_g_per_cm3": 5.41, "volume_Å3_per_atom": 9.84, "volume_above_vegards_law_percent": 1.2, "mean_nearest_neighbour_distances_Å": {"Cr–O": 1.93, "Ru–O": 1.93}}, "ground_state": {"method": "r²SCAN+U", "program": "our DFT code", "energy_above_hull_meV_per_atom": 14}, "repeats": [{"of": "a random alloy's supercell", "report": ["It gave no result. Starting VASP from the orbitals of an alloy's cell hasn't been set up."]}], "notes_on_the_results": {"notes": ["Those differ slightly, which adds to the error of any difference between the runs, and can by itself fail a check.", "Among measured and predicted phases the hull is of Cr2RuO6 (P4_2/mnm) and CrO2 (P4_2/mnm), and lies 15 meV per atom below the end members in this structure, from which the mixing energy is taken.", "The mixing energy takes the end members on the cell's own k-points, and would be −0.9 meV per atom with them on their usual meshes. In our tests on small cells of metals, the k-points left errors of up to 4 meV per atom in the mixing energy.", "The cell's spins were started in the ferromagnetic order that was found for CrO2, with its ions' orbitals filled as in the end members. Another cell, which was started in RuO2's order, gave a mixing energy of 30.2 meV per atom, at x = 0.25. No other start was tried, so a lower state may exist, and a real alloy's spins may be disordered. The mixing energy is taken from each end member's own lowest state, which for RuO2 is antiferromagnetic.", "Of its spins, 2 of the 5 on Ru ended against the net moment, and 2 of the 5 on Ru had turned over.", "The cell comes out as a metal with its U, which suits insulators: a U favours moments, and an order of charges or orbitals that would open a gap can be missed.", "The structure is the supercell's average, in CrO2's symmetry, and the atoms lie up to 0.07 Å from its sites. A learned potential took the relaxation's first steps, and DFT finished it."]}, "run_times": {"this_property": ["Our DFT code, r²SCAN+U single point, 30 runs: from 4 s (6 atoms, 144 k-points, spin-polarised) to 29 s (24 atoms, 128 k-points, spin-polarised, light settings) on 4 vCPUs, summing to 5.6 min.", "Our DFT code, r²SCAN+U single point, 3 runs (spin-polarised): from 8 s (12 atoms, 256 k-points, light settings) to 23 s (24 atoms, 384 k-points) on 16 vCPUs (AMD EPYC), summing to 43 s.", "Our DFT code, r²SCAN+U single point (12 atoms, 780 k-points, spin-polarised): 4 s on one H100 GPU.", "Our DFT code, r²SCAN+U search for the lowest filling of the orbitals, 2 runs (6 atoms, 54 k-points, spin-polarised, light settings): 3 to 4 s each on 4 vCPUs (Intel Xeon).", "Our DFT code, r²SCAN+U relaxation, 2 runs (spin-polarised, 6 steps): 7 s (6 atoms, 648 k-points) and 48 s (12 atoms, 360 k-points) on 4 vCPUs.", "Our DFT code, r²SCAN+U relaxation, 3 runs (spin-polarised): from 18 s (12 atoms, 350 k-points, 8 steps) to 23 s (24 atoms, 100 k-points, 6 steps) on 16 vCPUs (AMD EPYC), summing to 62 s.", "Our DFT code, r²SCAN+U single point with band energies, 2 runs (6 atoms, 1,536 k-points, spin-polarised): 8 s (bands at 8 k-points) and 25 s (bands at 344 k-points) on 4 vCPUs (Intel Xeon 6975P-C).", "The learned potential PET-MAD, first guess at the structure, which DFT may not use (6 atoms): 15 s on 4 vCPUs (AMD EPYC).", "Our DFT code, r²SCAN single point, 11 runs: from 4 s (6 atoms, 432 k-points, light settings) to 33 s (6 atoms, 1,408 k-points, spin-polarised) on 4 vCPUs, summing to 2.0 min.", "Our DFT code, r²SCAN single point, 3 runs (spin-polarised): from 3 s (12 atoms, 216 k-points, light settings) to 21 s (6 atoms, 1,800 k-points) on 16 vCPUs (AMD EPYC), summing to 42 s.", "Our DFT code, r²SCAN relaxation, 2 runs (6 atoms, 588 k-points): 10 s (5 steps) and 16 s (6 steps) on 4 vCPUs (Intel Xeon).", "Our DFT code, r²SCAN relaxation, 2 runs (6 atoms, 5 steps): 4 s (1,408 k-points) and 11 s (588 k-points, spin-polarised) on 16 vCPUs (AMD EPYC).", "Our DFT code, r²SCAN single point with band energies (6 atoms, 1,408 k-points, bands at 527 k-points, spin-polarised): 13 s on 16 vCPUs (AMD EPYC).", "The learned potential PET-OMat, relaxations of the shaken end members, with the choice of their supercell (60 atoms): 24 s on 4 vCPUs (AMD EPYC).", "icet and the learned potential PET-OMat, search for a special quasirandom structure, and its relaxation to start DFT from (60 atoms): 28 s on 4 vCPUs (AMD EPYC).", "Our DFT code, r²SCAN+U relaxation, with its SCF unconverged (60 atoms, 80 k-points, spin-polarised): 48 min on 16 vCPUs (AMD EPYC).", "Our DFT code, r²SCAN+U relaxation (60 atoms, 80 k-points, spin-polarised, 7 steps): 3.0 h on 32 vCPUs (Intel Xeon).", "Our DFT code, r²SCAN+U single point (60 atoms, 180 k-points, spin-polarised): 36 min on 32 vCPUs (Intel Xeon).", "Our DFT code, r²SCAN+U single point, 2 runs (6 atoms, 1,800 k-points, spin-polarised): 61 to 85 s each on 4 vCPUs.", "Our DFT code, r²SCAN+U single point (60 atoms, 180 k-points, spin-polarised): 9.0 min on 16 vCPUs (Intel Xeon).", "Our DFT code, r²SCAN+U relaxation, unconverged, 2 runs (60 atoms, 80 k-points, spin-polarised, 6 steps): 7.6 to 15 min each on 16 vCPUs.", "Our DFT code, r²SCAN+U relaxation (60 atoms, 80 k-points, spin-polarised, 4 steps): 4.0 min on 16 vCPUs (AMD EPYC).", "Together these used 139 vCPU-hours and 4 s of an H100.", "Its runs, timed or not, include those on its pure end members."]}}